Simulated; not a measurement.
{"material": "amorphous Zr₆₇N₃₃", "nominal_atomic_percent": {"N": 33.0, "Zr": 67.0}, "how_its_cells_were_made": "The learned potential PET-MAD-S 1.6 cooled 6 melts of about 99 atoms (starting temperature 3500 to 3800 K) at 230 to 760 K/ps, with its pressure corrected to DFT's, to 45% of their starting temperature, and then to 300 K in a few ps. VASP, in r²SCAN at one k-point, without spin, then relaxed each glass's atoms and volume at 0 K. Springs keep nitrogen atoms from pairing while a cell is hot, so a real melt might lose that nitrogen as gas. So fast a quench leaves more disorder than a real glass has, and the composition may really crystallise or unmix.", "cells": 3, "density": {"method": "The volume that VASP's r²SCAN gave after the learned potential's quench.", "known_error": "Against 31 measured amorphous metals it was 3% high on average, and its root-mean-square error in a change was 9%.", "g_per_cm3": 6.5}, "resistivity": {"method": "Calculated by the Kubo–Greenwood formula, in r²SCAN without spin, by our plane-wave PAW DFT code, at 500 eV on a shifted 3×3×3 mesh. The formula's delta function is broadened to a half-width of 0.1 eV at 1/e of its height. The cells' conductivities are averaged over the axes and then over the cells. The structure is VASP's relaxed one, with no thermal motion, so the temperature enters only by the Fermi function. Spin–orbit coupling, localisation beyond the cell, and a real sample's impurities, voids and surfaces are left out.", "known_error": "It narrowly missed our bar on 93 measured amorphous metals with under 40% of Mn, Fe and Co. It was about 10% low on average, and the root-mean-square error of the logarithm was 26% (32% among films), against 53% for one constant. By a split made afterwards, the 71 that are based on transition metals give 21% against 28%, with 83% of clearly different pairs in the right order, where our bar is 85%. All ten that measure over 300 µΩ cm came out at 0.4 to 0.7 of that. Only one of the 93 held nitrogen, and none was a boride or phosphide of an early transition metal.", "numerical_tests": "In tests on other cells, a 4×4×4 mesh moved seven resistivities by −2 to +7%. In PBEsol, 200 atoms moved three glasses' by about 1%, and raised a better conductor's by 19%. Our own sum on VASP's matrix elements agreed within 3% in three cells, in r²SCAN and PBEsol.", "cautions": ["Some of these results are doubtful; see the notes after them."], "at_300_k_microohm_cm": 237.0, "its_standard_error_over_the_cells": 7.0, "by_cell_microohm_cm": {"1": 244.0, "2": 225.0, "3": 244.0}, "at_other_broadenings_microohm_cm": {"0.05 eV": 245.0, "0.2 eV": 232.0, "0.4 eV": 223.0}, "notes_on_the_results": {"cautions": ["In cell 2, Bragg reflections are stronger than in most of our glasses, and such partial order can lower the resistivity.", "In cell 1, the program found no broadening at which the conductivity is level at 300 K.", "The ten checked alloys that were calculated at over 200 µΩ cm came out at 0.5 to 1.4 of their measured values, and mostly too low."]}}, "thermal_conductivity": {"method": "The electrons' part is from the same Kubo–Greenwood sums, in r²SCAN without spin, by our plane-wave PAW DFT code. The vibrations' part is by the harmonic theory of Allen and Feldman, in r²SCAN without spin, by our plane-wave PAW DFT code. That relaxed the atoms of cells 1 and 2 again, and found the force constants by perturbation theory, at 500 eV and Γ with the levels smeared by 0.2 eV. They were interpolated to 4×4×4 wavevectors, and the theory's delta function was given a standard deviation of 0.66 to 0.7 meV. The structure is frozen at every temperature. Anharmonicity and the long free paths of sound waves are left out.", "known_error": "It failed our check on 17 totals from laboratories, with a root-mean-square error of the logarithm of 44%, against 42% for a guess from one resistivity for all. Without one paper's three Fe–Sn films, whose values are indirect, those are 27 and 39%. By a split made afterwards, the seven non-magnetic ones, all bulk glasses of Zr or Pd, give 9 and 15%, but are too few to judge by. The electrons' part has the resistivity's error. In five non-magnetic glasses the vibrations' part was 0.4 to 0.8 of what the measured total leaves after the Wiedemann–Franz law. Only room temperature was compared.", "total_at_300_k_w_per_m_k": 3.68, "electrons_part_at_300_k_w_per_m_k": 3.11, "their_lorenz_number_v2_per_k2": 2.46e-08, "vibrations_part_at_300_k_w_per_m_k": 0.57, "total_by_temperature_w_per_m_k": {"100 K": 1.45, "150 K": 2.05, "200 K": 2.61, "250 K": 3.15, "300 K": 3.68, "400 K": 4.74, "500 K": 5.79, "600 K": 6.86}}, "thermopower": {"method": "The same Kubo–Greenwood sums, in r²SCAN without spin, by our plane-wave PAW DFT code.", "known_error": "It isn't converged in the mesh or the broadening, and halving or doubling that flipped its sign in about a third of 270 alloys. In three papers' nine glasses, eight of them based on Ca or Ga, its sign was right, and its root-mean-square error was 4 µV/K, against 6 for guessing zero. It didn't follow their changes with composition.", "at_300_k_microvolt_per_k": 0.6, "its_standard_error_over_the_cells": 4.0, "at_other_broadenings_microvolt_per_k": {"0.05 eV": -0.8, "0.2 eV": 0.6}}, "density_of_states": {"method": "Our sums over the same levels, in r²SCAN without spin, by our plane-wave PAW DFT code, each broadened by exp(−x²/s²) with s = 0.15 eV, and counting both spins.", "known_error": "It wasn't checked against measurements. A measured Sommerfeld coefficient is larger than the bare one, by the electrons' coupling to vibrations and spins.", "at_the_fermi_level_per_ev_and_atom": 0.58, "bare_sommerfeld_coefficient_mj_per_k2_and_mole_of_atoms": 1.4, "by_depth_below_the_fermi_level_per_ev_and_atom": {"0.5 eV": 0.71, "1 eV": 0.81, "1.5 eV": 0.75, "2 eV": 0.51, "2.5 eV": 0.2, "3 eV": 0.12, "3.5 eV": 0.29, "4 eV": 0.72, "4.5 eV": 0.89, "5 eV": 0.85, "5.5 eV": 0.72, "6 eV": 0.46, "6.5 eV": 0.02, "7 eV": 0.0, "7.5 eV": 0.0, "8 eV": 0.0}}, "thermodynamics": {"method": "Our harmonic sums over the modes of cells 1 and 2, in r²SCAN without spin, by our plane-wave PAW DFT code, at constant volume and with no part for electrons or spins.", "known_error": "They weren't checked against measurements. They leave out anharmonicity, expansion, the glass transition and the configurational entropy.", "heat_capacity_j_per_g_k": {"100 K": 0.176, "150 K": 0.241, "200 K": 0.282, "250 K": 0.309, "300 K": 0.326, "400 K": 0.347, "500 K": 0.358, "600 K": 0.364}, "vibrational_entropy_at_300_k_j_per_k_and_mole_of_atoms": 26.3, "zero_point_energy_mev_per_atom": 47.8}, "notes_on_the_results": {"remarks": ["3 of the 6 melts showed Bragg peaks at first, and ended amorphous only when cooled again, faster.", "3 of the 6 melts ended with crystallites or stacked layers, and are left out."]}, "run_times": ["r²SCAN ground state and Kubo–Greenwood sums in our DFT code, 3 runs (97 to 103 atoms): 160 to 191 s each on 16 vCPUs (AMD EPYC).", "r²SCAN relaxation, perturbation theory and Allen–Feldman sums in our DFT code, 2 runs (97 to 103 atoms): 472 to 600 s each on 16 vCPUs (AMD EPYC)."]}